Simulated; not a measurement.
{"formula": "CsSrInBr6", "space_group": "P312", "property": "effective masses", "method": {"name": "r²SCAN+rVV10 without spin–orbit coupling or phonons, as the bare bands' conductivity masses, averaged over each edge's carriers at 300 K", "program": "The DFT code and BoltzTraP2 26.3.1", "known_error": "We have no test on bands as narrow as its holes', whose masses depend strongly on the functional, and whose real carriers often hop as small polarons, while in our tests the electrons' masses of 12 semiconductors were 8% off HSE06's."}, "notes": ["A carrier's mass is the harmonic mean over directions.", "The distance to the next band is the least at one k-point, among the states within 0.1 eV of the edge.", "A density-of-states mass gives the effective density of states at 300 K, and can lie under the conductivity mass where a band isn't parabolic.", "Spin–orbit coupling on its heavy atoms can change the masses markedly.", "Coordinates of k are in the reciprocal axes of the conventional cell.", "The remaining notes are on the crystal's structure and ground state.", "The gap of a halide in r²SCAN+rVV10 is typically 25 to 35% too narrow, by our tests."], "structure": {"cell": {"a": 7.486, "c": 7.654}, "sites": [["Cs", "1a", 0, 0, 0], ["Sr", "1d", "1/3", "2/3", 0.5], ["In", "1f", "2/3", "1/3", 0.5], ["Br", "6l", 0.3862, 0.0343, 0.7088]], "relaxed_in": "r²SCAN+rVV10", "starting_structure": "a calculated one from the Alexandria database"}, "values": {"electron_mass_mₑ": 0.82, "electron_masses_by_direction_mₑ": {"in the ab plane": 0.85, "along c": 0.77}, "electron_density_of_states_mass_mₑ": 0.76, "effective_density_of_conduction_states_at_300_K_per_cm3": 1.7e+19, "conduction_bottom_at": "Γ", "distance_to_the_next_conduction_band_eV": 2.67, "hole_mass_mₑ": 19, "hole_masses_by_direction_mₑ": {"in the ab plane": 21, "along c": 16}, "hole_density_of_states_mass_mₑ": 16, "effective_density_of_valence_states_at_300_K_per_cm3": 1.6e+21, "valence_top_at": "near k = (0.37, 0.27, 0.17)", "distance_to_the_next_valence_band_eV": 0.0}, "ground_state": {"method": "r²SCAN+rVV10", "program": "dft", "energy_above_hull_meV_per_atom": 74, "magnetic_order": "none"}, "run_times": {"this_property": ["r²SCAN+rVV10 single point with band energies, 3 runs (9 atoms, 3×3×3 k-mesh): from 7 s (bands at 1 k-point) to 23 s (bands at 24 k-points) on 4 vCPUs (Intel Xeon), summing to 52 s.", "r²SCAN+rVV10 single point with band energies, 3 runs (9 atoms, 3×3×3 k-mesh): from 12 s (bands at 114 k-points) to 46 s (bands at 320 k-points) on 16 vCPUs (Intel Xeon), summing to 95 s.", "BoltzTraP2, band interpolation and Boltzmann transport (9 atoms, 9 bands, 141 irreducible k-points): 5 s on 4 vCPUs (Intel Xeon).", "Together these used 29 vCPU-minutes."]}}